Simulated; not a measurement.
{"material": "Pd(111) on Nb₂O₅(100) (B-type pentoxide structure)", "family": "metal films on oxides and halides", "design": {"metal": "Pd(111)", "substrate": "Nb2O5(100)"}, "interface": "Pd(111) on Nb₂O₅(100) (B-type pentoxide structure)", "metal_structure": "fcc", "model": "A clean film on a clean face, at 0 K. It is strained to a common cell with at least six of its atoms to a layer, and never to a smaller one or a multiple of that, even where the two lattices match, so it usually meets the face at many different sites. The work of adhesion is the work to part them, or twice the metal's surface energy if that is less. The contact angle follows from it by the Young–Dupré equation.", "method": "r²SCAN+rVV10 with PAW at 450 eV, in the DFT code. The learned potential PET-MAD searched for the face's reconstruction and the film's placing, and DFT relaxed the lowest that it found, with the ceramic's lower half held and the film's outer layers rigid. There is no dipole correction. Each material's crystal and surface energy, and an insulator's band edges, were calculated once beforehand, and aren't among this design's timed runs.", "check_against_measurements": {"summary": "The work of adhesion was compared with published wetting, mostly read at second hand (Harding 1970, Ogino 1973, Li 1992, Gladkikh 2015, and others). Nearly all is of liquid drops, whose works were divided by 0.78, the median ratio of the liquids' measured tensions to the calculated surface energies. On 46 pairs, changes were 0.73 J/m² off, against 0.84 for predicting none, but changes of substrate alone were no better than predicting none, and Fe, Co and Ni on silica came out about 1 J/m² too low. So the least change is supported only for a change of metal. A single contact angle, fitted to all pairs, does better, at 0.60. Pairs that reacted in the laboratory were left out, though some are allowed here, such as Ti on MgO. The angle was not scored, and the height and the barrier are unchecked. Three pairs that were found later, on Y₂O₃ and BaTiO₃, were missed by 0.4 to 0.6 J/m², and leave those figures nearly as they are. Only 16 of the listed crystals were compared, so the rest are unchecked, as are films of Sb, Bi and compounds.", "properties": {"work of adhesion": {"bar": "missed, with an error in a change of 0.73 J/m² where at most 0.45 was allowed, and 73% of signs right where 80% were needed", "least_change_taken_as_resolved": "0.8 J/m²"}}, "failed": {"a work of adhesion's change between two substrates": "an error in a change of 0.68 J/m², against a bar of 0.45 and 0.60 for predicting no change"}}, "warnings": ["A barrier below about 1 eV may be no barrier at all, since r²SCAN's Fermi level stops near its own conduction edge, which lies up to 0.8 eV below HSE06's.", "There is no Hubbard U, and no spin unless the metal is a magnet, so electrons that pass to the oxide's cations are poorly described."], "work_of_adhesion_J_per_m2": 1.06, "work_to_part_J_per_m2": 1.06, "work_to_part_before_sides_relax_J_per_m2": 1.23, "work_to_part_by_PET_MAD_J_per_m2": 0.74, "given_back_as_sides_relax_J_per_m2": {"film": 0.01, "ceramic": 0.16}, "contact_angle_degrees": 116, "metal_surface_energy_J_per_m2": 1.89, "ceramic_surface_energy_mean_of_both_faces_J_per_m2": 1.17, "first_layer_above_highest_ceramic_atom_angstrom": 2.05, "first_layer_to_nearest_ceramic_atom": {"Pd–O": {"least_angstrom": 2.14, "mean_angstrom": 2.62, "film_atoms": 13, "film_atoms_near_the_least": 6, "near_means_within_angstrom": 0.35}, "Pd–Nb": {"least_angstrom": 2.83, "mean_angstrom": 3.2, "film_atoms": 13, "film_atoms_near_the_least": 7, "near_means_within_angstrom": 0.35}}, "in_the_top_angstrom_of_a_cell_of_the_bare_face": "4 O and 2 Nb", "area_angstrom2": 81.0, "film_principal_strains": [0.0174, -0.0657], "angle_as_laid_between_film_shortest_in_plane_bond_and_face_shortest_repeat_degrees": 9.2, "k_mesh": [4, 3, 1], "electron_barrier_with_HSE06_edges_eV": 0.7, "ceramic_HSE06_gap_on_its_mesh_eV": 4.18, "barrier_range_over_the_middle_atoms_eV": 0.19, "barrier_definition": "The bulk's HSE06 conduction edge, lined up on the electrostatic potential at the slab's middle atoms, less the slab's r²SCAN+rVV10 Fermi level. The range is the span of those atoms' line-ups. That span is between single sites of a thin, relaxed slab, and isn't the mean's error. In 173 test designs the innermost atoms alone moved the mean by at most about 0.25 eV.", "bulk_HSE06_and_r2SCAN_edges_seconds_on_16_CPUs": 34, "crystals": ["Nb₂O₅ is indexed in C2/c, with a = 12.775 Å, b = 4.868 Å, c = 5.549 Å, β = 105.1°, as DFT relaxed it. It started from the Crystallography Open Database's entry 1528678, which PET-MAD relaxed first."], "structure_relaxed_by_PET_MAD": {"cell_angstrom": [[4.868, 5.549, 0.0], [-9.736, 5.549, 0.0], [0.0, 0.0, 31.292]], "elements": ["O", "O", "O", "O", "O", "O", "Nb", "Nb", "Nb", "Nb", "Nb", "Nb", "O", "O", "O", "O", "O", "O", "O", "O", "O", "O", "O", "O", "O", "O", "O", "O", "O", "O", "Nb", "Nb", "Nb", "Nb", "Nb", "Nb", "O", "O", "O", "O", "O", "O", "O", "O", "O", "O", "O", "O", "Nb", "Nb", "Nb", "Nb", "Nb", "Nb", "O", "O", "O", "O", "O", "O", "O", "O", "O", "O", "O", "O", "O", "O", "O", "O", "O", "O", "Nb", "Nb", "Nb", "Nb", "Nb", "Nb", "O", "O", "O", "O", "O", "O", "Pd", "Pd", "Pd", "Pd", "Pd", "Pd", "Pd", "Pd", "Pd", "Pd", "Pd", "Pd", "Pd", "Pd", "Pd", "Pd", "Pd", "Pd", "Pd", "Pd", "Pd", "Pd", "Pd", "Pd", "Pd", "Pd", "Pd", "Pd", "Pd", "Pd", "Pd", "Pd", "Pd", "Pd", "Pd", "Pd", "Pd", "Pd", "Pd", "Pd", "Pd", "Pd", "Pd", "Pd", "Pd", "Pd", "Pd", "Pd", "Pd", "Pd", "Pd", "Pd"], "positions_angstrom": [[-5.029, 3.456, 5.5], [-5.029, 9.005, 5.5], [-0.161, 3.456, 5.5], [-4.705, 6.231, 5.501], [0.163, 0.683, 5.501], [0.163, 6.231, 5.501], [-3.788, 10.16, 6.29], [1.08, 4.612, 6.29], [-3.788, 4.612, 6.29], [-1.082, 7.386, 6.291], [-5.95, 7.386, 6.291], [-1.082, 1.837, 6.291], [-2.546, 8.746, 6.31], [2.322, 3.198, 6.31], [-2.546, 3.198, 6.31], [-2.32, 5.971, 6.31], [-7.188, 5.971, 6.31], [2.548, 5.971, 6.31], [-0.503, 7.501, 8.089], [-5.371, 7.501, 8.089], [-0.503, 1.952, 8.089], [-4.365, 10.275, 8.088], [0.503, 4.726, 8.088], [-4.365, 4.726, 8.088], [-2.711, 6.636, 9.42], [-7.579, 6.636, 9.42], [2.157, 6.636, 9.42], [-2.157, 9.411, 9.42], [2.711, 3.862, 9.42], [-2.157, 3.862, 9.42], [-1.182, 7.946, 9.815], [-6.05, 7.946, 9.815], [-1.182, 2.398, 9.815], [-8.554, 5.172, 9.814], [1.182, 5.172, 9.814], [-3.686, 5.172, 9.814], [-0.35, 6.066, 10.628], [-5.218, 6.066, 10.628], [-0.35, 0.518, 10.628], [-4.518, 8.84, 10.628], [0.35, 3.292, 10.628], [-4.518, 3.292, 10.628], [-2.086, 7.78, 11.743], [-6.954, 7.78, 11.74], [-2.09, 2.224, 11.736], [-7.646, 5.01, 11.74], [2.087, 5.001, 11.738], [-2.784, 5.007, 11.741], [-1.249, 5.889, 12.534], [-6.101, 5.886, 12.508], [3.63, 5.877, 12.506], [-3.625, 8.665, 12.519], [1.232, 3.108, 12.511], [-3.629, 3.107, 12.51], [-5.146, 4.427, 12.944], [-5.15, 9.965, 12.945], [-0.288, 4.424, 12.933], [-4.57, 7.201, 12.944], [0.279, 1.646, 12.938], [0.275, 7.201, 12.943], [-2.945, 9.131, 14.299], [1.862, 3.564, 14.302], [-2.932, 3.536, 14.285], [-1.906, 6.306, 14.326], [-6.748, 6.376, 14.284], [2.959, 6.314, 14.284], [-4.608, 10.868, 16.018], [0.217, 5.298, 16.058], [-4.592, 5.309, 15.903], [-0.24, 8.072, 15.929], [-5.035, 8.115, 16.064], [-0.27, 2.516, 16.012], [-3.494, 9.32, 16.07], [1.256, 3.67, 16.064], [-3.536, 3.706, 16.037], [-1.272, 6.513, 16.081], [-6.083, 6.528, 16.02], [-1.328, 0.892, 16.049], [-2.636, 7.68, 16.892], [-7.537, 7.623, 16.81], [-2.761, 1.972, 16.808], [-6.977, 4.916, 16.831], [2.717, 4.791, 16.809], [-2.19, 4.775, 16.875], [-5.511, 12.867, 18.922], [-1.796, 15.862, 18.896], [-2.916, 13.251, 18.914], [-6.985, 15.049, 18.929], [-8.128, 12.487, 18.871], [-4.392, 15.414, 18.934], [-9.639, 14.574, 18.925], [-5.86, 17.546, 19.007], [-11.172, 16.652, 18.881], [-12.271, 14.065, 18.954], [-8.554, 17.119, 18.967], [-13.797, 16.237, 18.942], [-10.039, 19.256, 18.906], [-4.392, 13.89, 21.238], [-5.542, 11.323, 21.223], [-1.795, 14.322, 21.224], [-5.897, 16.015, 21.284], [-7.015, 13.484, 21.217], [-3.283, 16.477, 21.217], [-8.544, 15.589, 21.257], [-9.642, 13.044, 21.255], [-10.062, 17.709, 21.202], [-11.175, 15.149, 21.237], [-7.416, 18.136, 21.29], [-12.664, 17.293, 21.246], [-13.785, 14.724, 21.243], [-3.276, 14.914, 23.545], [-4.399, 12.353, 23.545], [-5.522, 9.792, 23.545], [-4.774, 17.048, 23.545], [-5.897, 14.487, 23.545], [-7.02, 11.926, 23.545], [-7.395, 16.621, 23.545], [-8.518, 14.06, 23.545], [-8.893, 18.755, 23.545], [-10.016, 16.194, 23.545], [-11.14, 13.633, 23.545], [-11.514, 18.328, 23.545], [-12.637, 15.767, 23.545], [-5.772, 12.922, 25.792], [-2.027, 15.91, 25.792], [-3.151, 13.349, 25.792], [-7.27, 15.056, 25.792], [-8.393, 12.495, 25.792], [-4.649, 15.483, 25.792], [-9.891, 14.629, 25.792], [-6.146, 17.617, 25.792], [-11.389, 16.763, 25.792], [-12.512, 14.202, 25.792], [-8.768, 17.19, 25.792], [-14.01, 16.336, 25.792], [-10.266, 19.324, 25.792]]}, "structure_relaxed_by_DFT": {"cell_angstrom": [[4.868, 5.549, 0.0], [-9.736, 5.549, 0.0], [0.0, 0.0, 31.292]], "elements": ["O", "O", "O", "O", "O", "O", "Nb", "Nb", "Nb", "Nb", "Nb", "Nb", "O", "O", "O", "O", "O", "O", "O", "O", "O", "O", "O", "O", "O", "O", "O", "O", "O", "O", "Nb", "Nb", "Nb", "Nb", "Nb", "Nb", "O", "O", "O", "O", "O", "O", "O", "O", "O", "O", "O", "O", "Nb", "Nb", "Nb", "Nb", "Nb", "Nb", "O", "O", "O", "O", "O", "O", "O", "O", "O", "O", "O", "O", "O", "O", "O", "O", "O", "O", "Nb", "Nb", "Nb", "Nb", "Nb", "Nb", "O", "O", "O", "O", "O", "O", "Pd", "Pd", "Pd", "Pd", "Pd", "Pd", "Pd", "Pd", "Pd", "Pd", "Pd", "Pd", "Pd", "Pd", "Pd", "Pd", "Pd", "Pd", "Pd", "Pd", "Pd", "Pd", "Pd", "Pd", "Pd", "Pd", "Pd", "Pd", "Pd", "Pd", "Pd", "Pd", "Pd", "Pd", "Pd", "Pd", "Pd", "Pd", "Pd", "Pd", "Pd", "Pd", "Pd", "Pd", "Pd", "Pd", "Pd", "Pd", "Pd", "Pd", "Pd", "Pd"], "positions_angstrom": [[-5.029, 3.456, 5.5], [-5.029, 9.005, 5.5], [-0.161, 3.456, 5.5], [-4.705, 6.231, 5.501], [0.163, 0.683, 5.501], [0.163, 6.231, 5.501], [-3.788, 10.16, 6.29], [1.08, 4.612, 6.29], [-3.788, 4.612, 6.29], [-1.082, 7.386, 6.291], [-5.95, 7.386, 6.291], [-1.082, 1.837, 6.291], [-2.546, 8.746, 6.31], [2.322, 3.198, 6.31], [-2.546, 3.198, 6.31], [-2.32, 5.971, 6.31], [-7.188, 5.971, 6.31], [2.548, 5.971, 6.31], [-0.503, 7.501, 8.089], [-5.371, 7.501, 8.089], [-0.503, 1.952, 8.089], [-4.365, 10.275, 8.088], [0.503, 4.726, 8.088], [-4.365, 4.726, 8.088], [-2.711, 6.636, 9.42], [-7.579, 6.636, 9.42], [2.157, 6.636, 9.42], [-2.157, 9.411, 9.42], [2.711, 3.862, 9.42], [-2.157, 3.862, 9.42], [-1.182, 7.946, 9.815], [-6.05, 7.946, 9.815], [-1.182, 2.398, 9.815], [-8.554, 5.172, 9.814], [1.182, 5.172, 9.814], [-3.686, 5.172, 9.814], [-0.35, 6.066, 10.628], [-5.218, 6.066, 10.628], [-0.35, 0.518, 10.628], [-4.518, 8.84, 10.628], [0.35, 3.292, 10.628], [-4.518, 3.292, 10.628], [-2.087, 7.78, 11.727], [-6.953, 7.783, 11.719], [-2.088, 2.227, 11.717], [-7.65, 5.008, 11.72], [2.089, 5.003, 11.72], [-2.786, 5.007, 11.723], [-1.264, 5.906, 12.566], [-6.116, 5.902, 12.522], [3.62, 5.897, 12.525], [-3.615, 8.679, 12.534], [1.248, 3.129, 12.533], [-3.616, 3.123, 12.528], [-5.143, 4.441, 12.935], [-5.144, 9.982, 12.935], [-0.274, 4.44, 12.932], [-4.581, 7.213, 12.938], [0.276, 1.661, 12.93], [0.264, 7.215, 12.934], [-2.919, 9.146, 14.258], [1.92, 3.57, 14.267], [-2.913, 3.553, 14.248], [-1.937, 6.302, 14.302], [-6.783, 6.388, 14.248], [2.932, 6.341, 14.25], [-4.598, 10.908, 15.941], [0.238, 5.33, 15.961], [-4.59, 5.365, 15.861], [-0.232, 8.106, 15.824], [-5.034, 8.157, 15.983], [-0.25, 2.545, 15.944], [-3.496, 9.4, 16.044], [1.262, 3.751, 16.043], [-3.554, 3.798, 16.019], [-1.26, 6.586, 16.085], [-6.101, 6.613, 16.001], [-1.336, 0.975, 16.036], [-2.644, 7.718, 16.826], [-7.545, 7.641, 16.77], [-2.766, 2.013, 16.75], [-6.948, 4.93, 16.763], [2.744, 4.82, 16.752], [-2.159, 4.787, 16.804], [-5.481, 12.84, 18.88], [-1.762, 15.844, 18.868], [-2.881, 13.238, 18.901], [-6.954, 15.029, 18.89], [-8.105, 12.463, 18.845], [-4.364, 15.391, 18.877], [-9.596, 14.565, 18.836], [-5.827, 17.531, 18.892], [-11.121, 16.649, 18.806], [-12.232, 14.061, 18.895], [-8.501, 17.111, 18.922], [-13.756, 16.217, 18.89], [-10.0, 19.236, 18.842], [-4.395, 13.879, 21.196], [-5.533, 11.305, 21.179], [-1.787, 14.307, 21.176], [-5.899, 16.007, 21.218], [-7.013, 13.463, 21.174], [-3.28, 16.462, 21.171], [-8.538, 15.574, 21.194], [-9.641, 13.034, 21.184], [-10.056, 17.693, 21.142], [-11.169, 15.139, 21.17], [-7.41, 18.126, 21.218], [-12.655, 17.28, 21.191], [-13.782, 14.705, 21.183], [-3.297, 14.906, 23.478], [-4.421, 12.345, 23.478], [-5.544, 9.784, 23.478], [-4.795, 17.04, 23.478], [-5.919, 14.479, 23.478], [-7.042, 11.918, 23.478], [-7.416, 16.613, 23.478], [-8.54, 14.052, 23.478], [-8.914, 18.747, 23.478], [-10.038, 16.186, 23.478], [-11.161, 13.625, 23.478], [-11.536, 18.32, 23.478], [-12.659, 15.759, 23.478], [-5.794, 12.914, 25.725], [-2.049, 15.902, 25.725], [-3.172, 13.341, 25.725], [-7.292, 15.048, 25.725], [-8.415, 12.487, 25.725], [-4.67, 15.475, 25.725], [-9.913, 14.621, 25.725], [-6.168, 17.609, 25.725], [-11.411, 16.755, 25.725], [-12.534, 14.194, 25.725], [-8.79, 17.182, 25.725], [-14.032, 16.328, 25.725], [-10.287, 19.316, 25.725]]}, "run_times": ["search of a film's placings with PET-MAD (136 atoms): 118 s on 16 vCPUs (AMD EPYC).", "r²SCAN+rVV10 relaxation of a slab, 5 runs (52 to 136 atoms): 55 to 461 s each on 16 vCPUs (AMD EPYC, Intel Xeon).", "r²SCAN+rVV10 levels of a slab (136 atoms): 154 s on 16 vCPUs (AMD EPYC)."]}